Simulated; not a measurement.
{"formula": "La6Sb3As2Se", "space_group": "C2/m", "property": "Mössbauer parameters", "of": {"nucleus": "121Sb"}, "method": {"name": "r²SCAN+rVV10", "program": "dft", "known_error": "In our tests its isomer shifts missed 16 measured ones by 0.5 mm/s on average, and its quadrupole couplings missed 83 measured ones of various elements, three of them Sb's, by 10% in the median."}, "notes": ["The parameters are for atoms at rest. Velocities are for the γ ray of 37.13 keV. The coupling is eQVzz, for the ground level's tabulated quadrupole moment Q of −543 mb (Stone, IAEA, INDC(NDS)-0833, 2021). A site's number counts its element's sites in the structure's order.", "The isomer shift is against InSb, from the density at the nucleus by a straight line that is fitted to the measured shifts of 16 sites. In our tests that line put InSb itself at +0.47 mm/s, and not at zero. How well it ranks similar crystals hasn't been tested.", "Spin–orbit coupling is left out, which can move the gradients at and beside Sb. In our tests it moved some heavy elements' by next to nothing, and Bi's in Bi₂Se₃ by over half.", "Where the asymmetry is near 1, the signs and Vzz's axis say little."], "caution": "Some of these results are doubtful; see the notes after them.", "values": {"sites": {"Sb1": {"isomer_shift_mm_per_s": 1.11, "quadrupole_coupling_mm_per_s": 0.58, "Vzz_1e21_V_per_m2": -1.33, "asymmetry": 0.44, "Vzz_axis": "along b"}, "Sb2": {"isomer_shift_mm_per_s": 1.07, "quadrupole_coupling_mm_per_s": 0.46, "Vzz_1e21_V_per_m2": -1.05, "asymmetry": 0.91, "Vzz_axis": "at 32° to its shortest bond (to La)"}}, "mean_isomer_shift_mm_per_s": 1.09}, "structure": {"cell": {"a": 19.536, "b": 4.477, "c": 8.972, "beta": 103.35}, "sites": [["La", "4i", 0.166, 0, 0.5936], ["La", "4i", 0.1702, 0, 0.0754], ["La", "4i", 0.496, 0, 0.2519], ["Sb", "2a", 0, 0, 0], ["Sb", "4i", 0.3349, 0, 0.6661], ["As", "4i", 0.334, 0, 0.1681], ["Se", "2c", 0, 0, 0.5]], "relaxed_in": "r²SCAN+rVV10", "starting_structure": "a calculated one from the Alexandria database"}, "ground_state": {"method": "r²SCAN+rVV10", "program": "dft", "energy_above_hull_meV_per_atom": 19, "magnetic_order": "none"}, "notes_on_the_results": {"notes": ["At Sb1, a coarser mesh of k-points changes the quadrupole coupling by 0.03 mm/s.", "At Sb2, a coarser mesh of k-points changes the quadrupole coupling by 0.02 mm/s.", "By Löwdin's projections, Sb1's valence shell holds 1.52 s and 3.88 p electrons, of which the p orbital along the axis of Vzz holds 1.29 electrons, and the two across it 1.29 each on average; Sb2's valence shell holds 1.53 s and 3.89 p electrons, of which the p orbital along the axis of Vzz holds 1.30 electrons, and the two across it 1.30 each on average. These counts move charge from anions to cations, so they compare only between sites with like neighbours, and to about 0.03 electron. In our tests an imbalance of under 0.2 electron followed the gradient poorly. In a few test crystals an s electron was worth about −19 mm/s of shift, and a p electron +1."]}, "run_times": {"this_property": ["r²SCAN+rVV10 single point with electric field gradients, 2 runs (12 atoms): 28 s (270 k-points) and 41 s (525 k-points) on 16 vCPUs (AMD EPYC).", "r²SCAN+rVV10 single point (12 atoms, 270 k-points): 31 s on 16 vCPUs (AMD EPYC).", "Together these used 27 vCPU-minutes."]}}